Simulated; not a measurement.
{"series": "Responses to fields and strains: Fluorite oxides with 2 Si on cation sites, in a cell of 32 formula units, as a (111) film at +2% strain", "what_changes": "the host", "about": "These values are gathered from the members' own records, and the series may have further members that aren't given here. A pair of members is compared in the methods that have both. The methods disagree on it if two put it in opposite orders, each by more than any stated margin, and it's otherwise too close to tell if one is within that margin. Signs are counted likewise. A percentage is null where the mean size is within the margin. Agreement between methods doesn't show that they're right.", "quantities": [{"quantity": "the tetragonal phase's static permittivity normal to the film, with its fourfold axis at about 55° to the film's normal", "methods_and_checks": ["DFT, for one domain at 0 K, from structures that the learned potential PET-MAD proposed. Each functional has its own relaxations. Against measurements, the static permittivity of stress-free cells in r²SCAN+rVV10 had errors of −31 to +145% (8 values) in HfO2 and its alloys and −11 to +27% (6 values) in ZrO2 and its alloys."], "members": [{"member": "Hf0.5Zr0.5O2", "note": "In every method the tetragonal cell has distorted with the cell's own period, and only 27 to 30% of the Hf and Zr that could have eight bonds keep them. That can halve its permittivity.", "r²SCAN+rVV10": 25.3, "r²SCAN": 26.0, "PBEsol": 26.4, "LDA": 24.4}, {"member": "HfO2", "note": "In every method the tetragonal cell has distorted with the cell's own period, and only 27 to 33% of the Hf and Zr that could have eight bonds keep them. That can halve its permittivity.", "r²SCAN+rVV10": 26.8, "r²SCAN": 27.8, "PBEsol": 27.9, "LDA": 25.6}, {"member": "ZrO2", "note": "In every method the tetragonal cell has distorted with the cell's own period, and only 27 to 40% of the Hf and Zr that could have eight bonds keep them. That can halve its permittivity.", "r²SCAN+rVV10": 25.3, "r²SCAN": 25.7, "PBEsol": 26.3, "LDA": 24.9}], "agreement": {"margin": 0.3, "all methods": {"on_each_member's_sign": {"agree": 3, "disagree": 0}, "on_each_pair's_order": {"agree": 2, "disagree": 0, "too_close_to_tell": 1}}, "r²SCAN against r²SCAN+rVV10": {"on_each_member's_sign": {"agree": 3, "disagree": 0}, "on_each_pair's_order": {"agree": 2, "disagree": 0, "too_close_to_tell": 1}, "mean_difference": 0.7, "mean_absolute_difference_as_percent_of_the_mean_size": 2.7, "mean_absolute_difference_in_changes_between_members_as_percent_of_their_mean_size": 40.0}, "PBEsol against r²SCAN+rVV10": {"on_each_member's_sign": {"agree": 3, "disagree": 0}, "on_each_pair's_order": {"agree": 2, "disagree": 0, "too_close_to_tell": 1}, "mean_difference": 1.07, "mean_absolute_difference_as_percent_of_the_mean_size": 4.1, "mean_absolute_difference_in_changes_between_members_as_percent_of_their_mean_size": 6.7}, "LDA against r²SCAN+rVV10": {"on_each_member's_sign": {"agree": 3, "disagree": 0}, "on_each_pair's_order": {"agree": 2, "disagree": 0, "too_close_to_tell": 1}, "mean_difference": -0.833, "mean_absolute_difference_as_percent_of_the_mean_size": 3.2, "mean_absolute_difference_in_changes_between_members_as_percent_of_their_mean_size": 53.3}}}, {"quantity": "the monoclinic phase's static permittivity normal to the film, with its long axis (when stress-free) at about 55° to the film's normal, its twofold axis at about 55° to the film's normal and the normal within its obtuse angle", "methods_and_checks": ["DFT, for one domain at 0 K, from structures that the learned potential PET-MAD proposed. Each functional has its own relaxations. Against measurements, the static permittivity of stress-free cells in r²SCAN+rVV10 had errors of −31 to +145% (8 values) in HfO2 and its alloys and −11 to +27% (6 values) in ZrO2 and its alloys."], "members": [{"member": "Hf0.5Zr0.5O2", "r²SCAN+rVV10": 19.8, "r²SCAN": 20.1, "PBEsol": 21.0, "LDA": 20.0}, {"member": "ZrO2", "r²SCAN+rVV10": 21.0, "r²SCAN": 21.5, "PBEsol": 21.9, "LDA": 20.8}], "agreement": {"margin": 0.2, "all methods": {"on_each_member's_sign": {"agree": 2, "disagree": 0}, "on_each_pair's_order": {"agree": 1, "disagree": 0}}, "r²SCAN against r²SCAN+rVV10": {"on_each_member's_sign": {"agree": 2, "disagree": 0}, "on_each_pair's_order": {"agree": 1, "disagree": 0}, "mean_difference": 0.4, "mean_absolute_difference_as_percent_of_the_mean_size": 2.0, "mean_absolute_difference_in_changes_between_members_as_percent_of_their_mean_size": 16.7}, "PBEsol against r²SCAN+rVV10": {"on_each_member's_sign": {"agree": 2, "disagree": 0}, "on_each_pair's_order": {"agree": 1, "disagree": 0}, "mean_difference": 1.05, "mean_absolute_difference_as_percent_of_the_mean_size": 5.1, "mean_absolute_difference_in_changes_between_members_as_percent_of_their_mean_size": 25.0}, "LDA against r²SCAN+rVV10": {"on_each_member's_sign": {"agree": 2, "disagree": 0}, "on_each_pair's_order": {"agree": 1, "disagree": 0}, "mean_difference": 0.0, "mean_absolute_difference_as_percent_of_the_mean_size": 1.0, "mean_absolute_difference_in_changes_between_members_as_percent_of_their_mean_size": 33.3}}}]}